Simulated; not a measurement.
{"formula": "TbO2", "space_group": "Fm-3m", "property": "relaxed structure and ground state", "method": {"name": "r²SCAN+U (U = 5 eV on Tb)", "program": "dft", "in_general": "The crystal is relaxed with density functional theory in a plane-wave PAW code, using r²SCAN+U, with spin. That is r²SCAN, a meta-GGA functional, with Dudarev's U of 5 eV on Sm, 5 eV on Tb and 5 eV on Tm. DFT starts from a learned potential's guess (PET-MAD or PET-OMat) where that lies near the starting structure, and from the starting structure too where the guess goes far. A few collinear magnetic orders are tried wherever a moment survives, and the relaxation keeps the starting symmetry unless such an order, or an order of the orbitals, lowers it. All this is at 0 K, for perfectly ordered crystals, without zero-point energy, spin–orbit coupling or long-range dispersion forces.", "caveats": ["The U of 5 eV was chosen here among published values, partly by the measured gaps of the lanthanides' sesquioxides, of which this crystal isn't one.", "Its ground states have the 4f electrons of Tb in the valence, without multiplets, so a moment is a spin moment alone."]}, "values": {"volume_Å3_per_atom": 12.13, "density_g_per_cm3": 8.71, "formation_energy_eV_per_atom": -2.954, "band_gap_eV": 0.57, "least_direct_gap_eV": 0.67, "magnetic_order": "antiferromagnetic", "net_spin_moment_μB_per_formula_unit": 0.0, "largest_atomic_spin_moment_μB": 6.54}, "structure": {"cell": {"a": 5.26}, "sites": [["Tb", "4a", 0, 0, 0], ["O", "8c", 0.25, 0.25, 0.25]], "relaxed_in": "r²SCAN+U (U = 5 eV on Tb)", "starting_structure": "a calculated one from the Materials Project", "before_relaxation": {"space_group": "Fm-3m", "cell": {"a": 5.472}, "sites": [["Tb", "4a", 0, 0, 0], ["O", "8c", 0.25, 0.25, 0.25]]}}, "notes_on_the_results": {"notes": ["Relaxed TbO₂: space group Fm-3m, 3 atoms in the primitive cell, 12.13 Å³ per atom, 8.71 g/cm³", "Neighbours: Tb has 8 O at 2.28 Å [TbO₈ cube]. O has 4 Tb at 2.28 Å. The shortest Tb–Tb distance is 3.72 Å.", "Formation energy: −2.954 eV per atom, from hcp Tb (space group P6_3/mmc, ferromagnetic in r²SCAN+U) and O₂ molecules.", "Tb's 4f electrons are in the valence, without spin–orbit coupling or multiplets, so its moment is a spin moment alone.", "Magnetism: antiferromagnetic, with no net moment. Spins are opposed in half of the Tb–Tb pairs at 3.72 Å and in all at 5.26 Å. The spins form alternating (111) layers, 3.0 Å apart. The moments within atomic spheres, whose radii are about 0.4 of each atom's shortest bond and so grow with it, are Tb ±6.54, O ±0.08 μB.", "This is the lowest state found from five collinear starts. On the structure relaxed from parallel spins, rougher runs with fewer k-points give the states these energies in meV per Tb, by the share of Tb–Tb pairs that are opposed: this order (half at 3.71 Å and all at 5.25 Å), −23; 2/3 at 3.71 Å and 1/3 at 5.25 Å, −21; 2/3 at 3.71 Å and none at 5.25 Å, −17.0; 1/3 at 3.71 Å and 1/3 at 5.25 Å, −11.6; parallel, 0. With each relaxed and with the full k-points, this state lies 23 meV per Tb below parallel spins.", "This order strains the crystal by up to 0.2%, which is averaged out in the structure above.", "Occupations of the f shells' natural orbitals, out of 1 for each spin, with U = 5 eV on Tb: Tb, majority 0.99 × 7 and minority 0.34, 0.05 × 2, 0.04, 0.02 × 3.", "Band gap (r²SCAN+U): 0.57 eV, indirect. The least direct gap is 0.67 eV. That is in the zone of the magnetic cell, which is twice as large as the crystal's primitive cell and folds its bands."]}, "run_times": {"this_calculation": ["The learned potential PET-OMat, first guess at the structure, which DFT may not use (3 atoms): 10 s on 4 vCPUs (Intel Xeon).", "r²SCAN+U single point, 11 runs (spin-polarised): from 3 s (3 atoms, 7×7×7 k-mesh, light settings) to 35 s (12 atoms, 128 k-points, light settings) on 4 vCPUs, summing to 2.1 min.", "r²SCAN+U search for the lowest filling of the orbitals (3 atoms, 4×4×4 k-mesh, spin-polarised, light settings): 9 s on 4 vCPUs (Intel Xeon).", "r²SCAN+U relaxation (3 atoms, 1,024 k-points, spin-polarised, 8 steps): 43 s on 4 vCPUs (Intel Xeon).", "r²SCAN+U relaxation (6 atoms, 512 k-points, spin-polarised, 6 steps): 19 s on 16 vCPUs (AMD EPYC).", "r²SCAN+U single point with band energies, 3 runs (6 atoms, 512 k-points, spin-polarised): from 17 s (bands at 11 k-points) to 23 s (bands at 155 k-points) on 4 vCPUs (Intel Xeon), summing to 59 s.", "Together these used 22 vCPU-minutes."]}}